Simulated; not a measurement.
{"formula": "Y3Ga2Si2", "space_group": "C2/m", "property": "Bader charges", "method": {"name": "r²SCAN, with Bader's analysis of the density", "program": "our DFT code", "known_error": "In our tests on over 100 crystals, our DFT code's and VASP's mean charges of an element differed by 0.01 e in the median, and by about 0.3 e at most, in perchlorates, where our DFT code's match a calculation with all the electrons."}, "notes": ["Sites are numbered by element in the order of the structure's list, and are given only where an element's atoms differ by 0.05 e or more.", "A Bader charge is not an oxidation state: in a salt it's usually smaller, and in an alloy it also counts how the atoms share the space.", "Our own script averages the atoms' charges, and gives any maximum of the density on a bond between two like atoms of a non-metal or metalloid to those atoms.", "Electrons between the atoms, as in an electride, count as an atom's unless the density has a maximum there."], "values": {"mean_charges_e": {"Y": 1.57, "Ga": -0.95, "Si": -1.4}, "charges_of_unlike_sites_e": {"Y1": 1.64, "Y2": 1.54}, "mean_basin_volumes_Å3": {"Y": 16.9, "Ga": 22.7, "Si": 27.6}}, "structure": {"cell": {"a": 10.608, "b": 4.24, "c": 7.31, "beta": 113.11}, "sites": [["Y", "2a", 0, 0, 0], ["Y", "4i", 0.178, 0, 0.6278], ["Ga", "4i", 0.3097, 0, 0.0723], ["Si", "4i", 0.4685, 0, 0.6516]], "relaxed_in": "r²SCAN", "starting_structure": "a calculated one from the Alexandria database"}, "ground_state": {"method": "r²SCAN", "program": "our DFT code", "energy_above_hull_meV_per_atom": 65, "magnetic_order": "none"}, "run_times": {"this_property": ["Our DFT code, r²SCAN single point with Bader charges (7 atoms, 576 k-points): 16 s on 4 vCPUs (AMD EPYC)."]}}